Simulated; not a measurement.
{"formula": "Rh7Pt2", "space_group": "P-31m", "property": "electric field gradients and quadrupole couplings", "method": {"name": "r²SCAN", "program": "dft", "known_error": "These runs use's own PAW data, which differ from the ground state's."}, "notes": ["The gradients are for atoms at rest. Vzz is the tensor's principal value of largest size. A site's number counts its element's sites in the structure's order.", "Spin–orbit coupling is left out, which can move the gradients at and beside Pt. In our tests it moved some heavy elements' by next to nothing, and Bi's in Bi₂Se₃ by over half.", "We haven't compared a gradient at Pt with measurement, so the known error doesn't cover it."], "caution": "Some of these results are doubtful; see the notes after them.", "structure": {"cell": {"a": 4.693, "c": 6.64}, "sites": [["Rh", "1a", 0, 0, 0], ["Rh", "6k", 0.3314, 0, 0.3381], ["Pt", "2c", "1/3", "2/3", 0]], "relaxed_in": "r²SCAN", "starting_structure": "a calculated one from the Alexandria database"}, "values": {"sites": {"Rh1": {"Vzz_1e21_V_per_m2": 0.89, "asymmetry": 0.0}, "Rh2": {"Vzz_1e21_V_per_m2": 0.22, "asymmetry": 0.93}, "Pt": {"Vzz_1e21_V_per_m2": 1.18, "asymmetry": 0.0, "Vzz_axis": "along c"}}}, "ground_state": {"method": "r²SCAN", "program": "dft", "energy_above_hull_meV_per_atom": 8, "magnetic_order": "none"}, "notes_on_the_results": {"notes": ["By Löwdin's projections in the DFT code, Pt's d orbitals hold 8.85 electrons, and dxy + dx²−y² − (dxz + dyz)/2 − dz² is −0.03, with z along the axis of Vzz. These counts move charge from anions to cations, so they compare only between sites with like neighbours, and to about 0.03 electron. A positive imbalance makes Vzz more positive, but uneven p orbitals, which aren't counted, often outweigh it.", "The gradient at Pt is what is left of large parts that cancel.", "At Rh1 and Rh2, a coarser mesh of k-points may change the gradient by up to a quarter, or by 0.04 × 10²¹ V/m² where it is small.", "Where the asymmetry is near 1, Vzz's sign and axis say little."]}, "run_times": {"this_property": ["r²SCAN single point with electric field gradients (9 atoms, 3,000 k-points): 1.9 min on 4 vCPUs (Intel Xeon).", "r²SCAN single point with electric field gradients on a coarser k-mesh as a check (9 atoms, 1,536 k-points): 32 s on 4 vCPUs (Intel Xeon).", "r²SCAN single point (9 atoms, 648 k-points): 27 s on 4 vCPUs (AMD EPYC).", "Together these used 12 vCPU-minutes."]}}